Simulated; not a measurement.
{"formula": "HoTeI", "space_group": "Pmmn", "property": "effective masses", "method": {"name": "r²SCAN+rVV10 without spin–orbit coupling or phonons, as the bare bands' conductivity masses, averaged over each edge's carriers at 300 K", "program": "Our DFT code and BoltzTraP2 26.3.1", "known_error": "We have no test with 4f electrons in the core, and in our tests against HSE06 with spin–orbit coupling, r²SCAN's mean masses were 8% off for the electrons of 12 semiconductors and 13% off for the holes of nine, which were mostly too light."}, "notes": ["The layers lie in the ab plane.", "A carrier's mass is the harmonic mean over directions.", "The distance to the next band is the least at one k-point, among the states within 0.1 eV of the edge.", "Spin–orbit coupling on its heavy atoms can change the masses markedly.", "Real 4f levels, which are left out, can lie within the gap, and then take the place of a band edge.", "Coordinates of k are in the reciprocal axes of the conventional cell.", "The remaining notes are on the crystal's structure and ground state.", "Ho is calculated as trivalent, with its 4f electrons held in the core, so their moment and levels are left out. Its PAW file is pslibrary's, regenerated with an added f projector that was set by agreement with VASP.", "The gap in r²SCAN+rVV10 is typically 20 to 30% too narrow, by our tests.", "With spin–orbit coupling a gap in r²SCAN+rVV10 is usually too narrow, so it needn't be nearer the real one than the gap without.", "The ground state's values with spin–orbit coupling are our DFT code's without it, plus the changes that VASP finds in r²SCAN, since our DFT code can't add it with our PAW files that hold 4f electrons in the core."], "caution": "The crystal's structure or ground state is in some doubt; see the notes after the results.", "structure": {"origin_choice": 2, "cell": {"a": 4.289, "b": 6.056, "c": 8.628}, "sites": [["Ho", "2a", 0.25, 0.25, 0.1337], ["Te", "2b", 0.25, 0.75, 0.1185], ["I", "2b", 0.25, 0.75, 0.6211]], "relaxed_in": "r²SCAN+rVV10", "starting_structure": "a calculated one, made by putting other elements into a structure from the Materials Project or the Crystallography Open Database and relaxing it with the learned potential PET-OMat"}, "values": {"electron_mass_mₑ": 0.68, "electron_masses_by_direction_mₑ": {"along a": 0.55, "along b": 0.62, "along c": 1.0}, "electron_mass_within_layers_mₑ": 0.58, "electron_density_of_states_mass_mₑ": 1.5, "effective_density_of_conduction_states_at_300_K_per_cm3": 4.5e+19, "conduction_bottom_at": "zone-boundary point k = (0.5, 0, 0)", "distance_to_the_next_conduction_band_eV": 0.0, "hole_mass_mₑ": 0.52, "hole_masses_by_direction_mₑ": {"along a": 0.25, "along b": 0.56, "along c": 40}, "hole_mass_within_layers_mₑ": 0.35, "hole_density_of_states_mass_mₑ": 1.1, "effective_density_of_valence_states_at_300_K_per_cm3": 2.9e+19, "valence_top_at": "Γ", "distance_to_the_next_valence_band_eV": 0.14}, "ground_state": {"method": "r²SCAN+rVV10", "program": "our DFT code", "energy_above_hull_meV_per_atom": 4, "magnetic_order_without_4f_moments": "none"}, "notes_on_the_results": {"notes": ["Two bands meet at the conduction bottom, to within 5 meV.", "The remaining notes are on the crystal's structure and ground state.", "The crystal's relaxation moved far from the starting structure.", "The ground state's band edges weren't searched for again with spin–orbit coupling, so its gap with that may be too wide."]}, "run_times": {"this_property": ["Our DFT code, r²SCAN+rVV10 single point with band energies, 2 runs (6 atoms, 54 k-points): 8 s (bands at 1 k-point) and 12 s (bands at 54 k-points) on 4 vCPUs (Intel Xeon).", "Our DFT code, r²SCAN+rVV10 single point with band energies, 5 runs (6 atoms, 54 k-points): from 11 s (bands at 198 k-points) to 12 s (bands at 320 k-points) on 16 vCPUs (Intel Xeon), summing to 56 s.", "BoltzTraP2, band interpolation and Boltzmann transport (6 atoms, 5 bands, 645 irreducible k-points): 19 s on 4 vCPUs (AMD EPYC).", "Together these used 18 vCPU-minutes."]}}